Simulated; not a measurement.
{"formula": "Ba2SmOsO6", "space_group": "Fm-3m", "property": "surface energy and band edges", "of": {"face": "(1 1 0)", "termination": "2 O, with Ba2SmOsO2 at 1.39 Å beneath it as cut"}, "method": {"name": "r²SCAN on a slab, with HSE06 for the band edges that are marked so", "program": "our DFT code"}, "notes": ["The cut breaks 23.6 Ba–O (3.00 Å) and 7.9 Sm–O (2.28 Å) bonds per nm², for the two new faces together.", "The slab is bare and stoichiometric. A learned potential (PET-OMat) chose its cut and starting positions, from which r²SCAN relaxed it, with its middle held.", "The values leave out spin–orbit coupling.", "The remaining notes are on the crystal's structure and ground state.", "Sm is calculated as trivalent, with its 4f electrons held in the core, so their moment and levels are left out. Its PAW file is pslibrary's, regenerated with an added f projector that was set by agreement with VASP.", "Sm's empty 4f level may really lie below the conduction band, and narrow the gap.", "The ground state's values with spin–orbit coupling are our DFT code's without it, plus the changes that VASP finds in r²SCAN, since our DFT code can't add it with our PAW files that hold 4f electrons in the core.", "The magnetic orders were compared without spin–orbit coupling, which is strong on Os, and can change which is lowest.", "r²SCAN can choose the wrong magnetic order, or give one to a crystal that really has none."], "caution": "Some of these results are doubtful; see the notes after them.", "structure": {"cell": {"a": 8.473}, "sites": [["Ba", "8c", 0.25, 0.25, 0.25], ["Sm", "4a", 0, 0, 0], ["Os", "4b", 0.5, 0.5, 0.5], ["O", "24e", 0.2685, 0, 0]], "relaxed_in": "r²SCAN", "starting_structure": "a calculated one from the Materials Project", "slab": {"atoms": 60, "thickness_A": 18.0, "surface_cell": {"a": 5.99, "b": 8.47, "gamma": 90.0}}}, "values": {"surface_energy_J_per_m2": null, "ionisation_energy_eV": null, "electron_affinity_eV": null}, "ground_state": {"method": "r²SCAN", "program": "our DFT code", "energy_above_hull_meV_per_atom": 0, "magnetic_order_without_4f_moments": "antiferromagnetic"}, "notes_on_the_results": {"notes": ["The slab, or the cell that it's set against, may not have kept the crystal's state of spins and orbitals, since the slab has under a quarter of that cell's gap. So its figures are unreliable, and none is given as a value.", "The remaining notes are on the crystal's structure and ground state.", "Without a U, the gap in r²SCAN of a compound with moments on an open d shell can be several times too narrow."], "on_the_method": {"known_error": "None applies, since it gives no value."}}, "run_times": {"this_property": ["The learned potential PET-OMat, first guess at the structure, which DFT may not use (20 atoms): 8 s on 4 vCPUs (AMD EPYC).", "The learned potential PET-OMat, screening and relaxations of candidate slabs, 4 runs: from 1.7 min (at most 96 atoms, 1 face) to 4.9 min (at most 96 atoms, 6 faces) on 16 vCPUs (AMD EPYC), summing to 12 min.", "Our DFT code, r²SCAN single point, 16 runs (spin-polarised): from 29 s (40 atoms, 16 k-points, cell with vacuum) to 23 min (100 atoms, 60 k-points, cell with vacuum) on 16 vCPUs (AMD EPYC), summing to 54 min.", "Our DFT code, r²SCAN single point, 2 runs (20 atoms, spin-polarised): 19 s (100 k-points) and 29 s (105 k-points) on 4 vCPUs (AMD EPYC).", "Our DFT code, r²SCAN relaxation in a fixed cell, 8 runs (spin-polarised, cell with vacuum): from 57 s (40 atoms, 49 k-points, 2 steps) to 4.8 min (60 atoms, 12 k-points, 11 steps) on 16 vCPUs (AMD EPYC), summing to 21 min.", "Our DFT code, r²SCAN single point with band energies, 2 runs (spin-polarised, cell with vacuum): 3.6 min (60 atoms, 100 k-points, bands at 17 k-points) and 5.8 min (100 atoms, 15 k-points, bands at 18 k-points) on 16 vCPUs (AMD EPYC).", "Our DFT code, r²SCAN single point with band energies, 2 runs (20 atoms, bands at 1 k-point, spin-polarised): 12 s (32 k-points) and 19 s (64 k-points) on 4 vCPUs (AMD EPYC).", "Our DFT code, HSE06 single point, 3 runs (spin-polarised): from 94 s (20 atoms, 32 k-points) to 2.2 h (40 atoms, 16 k-points, cell with vacuum) on 16 vCPUs (AMD EPYC), summing to 3.8 h.", "Our DFT code, HSE06 single point, unfinished (60 atoms, 6 k-points, spin-polarised, cell with vacuum): 5.0 h on 16 vCPUs (AMD EPYC).", "Together these used 167 vCPU-hours.", "These runs were for 4 cuts of its faces together."]}}